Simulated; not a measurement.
{"formula": "Pa8ZrS17", "space_group": "C2/m", "property": "band gap", "method": {"name": "HSE06, without phonons or spin–orbit coupling", "program": "dft", "known_error": "In our tests HSE06 left no gap in two magnets that are measured to have one of about 1 eV or more."}, "notes": ["The calculation keeps the crystal's symmetry, so it could miss a gap that needs orbitals or charges to order, or atoms to pair.", "The remaining notes are on the crystal's structure and ground state.", "Few compounds of Pa have been made, so a missing competing phase is likelier than usual.", "A partly filled 5f shell has several states in r²SCAN, and a calculation can end in one that is up to 0.1 eV per atom above the lowest, with another gap and another ranking of the magnetic orders.", "r²SCAN puts the filled 5f levels of protactinium too high and the empty ones too low, which can close a gap, and then makes its magnetic order unreliable.", "r²SCAN can give a metal moments that are too large, or that the real one lacks, and can choose the wrong order."], "caution": "The crystal's structure or ground state is in some doubt; see the notes after the results.", "structure": {"cell": {"a": 13.438, "b": 8.558, "c": 10.564, "beta": 101.4}, "sites": [["Pa", "4i", 0.2046, 0, 0.4619], ["Pa", "4i", 0.3198, 0, 0.9837], ["Pa", "8j", 0.0595, 0.2437, 0.6988], ["Zr", "2a", 0, 0, 0], ["S", "2c", 0, 0, 0.5], ["S", "4i", 0.0628, 0, 0.236], ["S", "4i", 0.2118, 0, 0.724], ["S", "4i", 0.3036, 0, 0.2481], ["S", "4i", 0.4806, 0, 0.8334], ["S", "8j", 0.1273, 0.3042, 0.4654], ["S", "8j", 0.1356, 0.1934, 0.967]], "relaxed_in": "r²SCAN", "starting_structure": "a guess, made by putting other elements into another crystal's structure, and relaxing or resizing it with learned potentials"}, "values": {"band_gap_eV": 0.0}, "ground_state": {"method": "r²SCAN", "program": "dft", "energy_above_hull_meV_per_atom": 0, "band_gap_eV": 0.0, "band_gap_with_spin_orbit_eV": 0.0, "magnetic_order": "ferromagnetic"}, "notes_on_the_results": {"notes": ["It isn't counted as a half-metal in HSE06: the minority spin has a gap of 2.37 eV, but the Fermi level lies at or beyond its upper edge.", "The remaining notes are on the crystal's structure and ground state.", "The ground state's moments on protactinium are the spins alone, without the orbital moments that spin–orbit coupling brings. The real moments on protactinium, and their order, may be quite different, or they may vanish."]}, "run_times": {"this_property": ["HSE06 single point with band energies, 2 runs (26 atoms, 30 k-points, bands at 10 k-points, spin-polarised): 1.7 to 1.8 h each on 32 vCPUs (Intel Xeon).", "PBEsol+U single point, 3 runs (26 atoms, 9 k-points, spin-polarised): 83 s to 19 min each on 4 vCPUs (Intel Xeon), summing to 22 min.", "PBEsol+U search for the lowest filling of the orbitals (26 atoms, 9 k-points, spin-polarised, light settings): 14 min on 4 vCPUs (Intel Xeon).", "HSE06 single point with band energies, with its SCF unconverged, 4 runs (26 atoms, 30 k-points, bands at 10 k-points, spin-polarised): 7.4 to 47 min each on 32 vCPUs (Intel Xeon), summing to 70 min.", "Together these used 152 vCPU-hours."]}}